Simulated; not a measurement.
{"formula": "Re2C", "space_group": "P6_3/mmc", "property": "relaxed structure and ground state", "method": {"name": "revPBE", "program": "dft", "in_general": "The crystal is relaxed with density functional theory in a plane-wave PAW code, using revPBE, a GGA functional, with spin. DFT starts from a learned potential's guess (PET-MAD or PET-OMat) where that lies near the starting structure, and from the starting structure too where the guess goes far. A few collinear magnetic orders are tried wherever a moment survives, and the relaxation keeps the starting symmetry unless such an order lowers it. All this is at 0 K, for perfectly ordered crystals, without zero-point energy, spin–orbit coupling, a Hubbard U or long-range dispersion forces."}, "values": {"volume_Å3_per_atom": 11.76, "density_g_per_cm3": 18.1, "formation_energy_eV_per_atom": -0.03, "band_gap_eV": 0.0, "magnetic_order": "none"}, "structure": {"cell": {"a": 2.865, "c": 9.92}, "sites": [["Re", "4f", "1/3", "2/3", 0.6085], ["C", "2c", "1/3", "2/3", 0.25]], "relaxed_in": "revPBE", "starting_structure": "a calculated one from the Materials Project", "before_relaxation": {"space_group": "P6_3/mmc", "cell": {"a": 2.856, "c": 9.863}, "sites": [["Re", "4f", "1/3", "2/3", 0.6083], ["C", "2c", "1/3", "2/3", 0.25]]}}, "notes_on_the_results": {"notes": ["Relaxed Re₂C: space group P6_3/mmc, 6 atoms in the primitive cell, 11.76 Å³ per atom, 18.10 g/cm³", "Neighbours: Re has 3 C at 2.17 Å and 10 Re (3 at 2.72, 1 at 2.81 and 6 at 2.87 Å). C has 6 Re at 2.17 Å [CRe₆ trigonal prism].", "Formation energy: −0.030 eV per atom, from hcp Re (space group P6_3/mmc) and graphite (space group P6_3/mmc).", "Magnetism: no moments. No lower state came from starting with parallel spins.", "Band gap (revPBE): none, so it is a metal. The density of states at the Fermi level, averaged over about 0.1 eV, is 0.26 per eV per atom."]}, "run_times": {"this_calculation": ["revPBE single point, 5 runs (6 atoms): from 3 s (192 k-points, spin-polarised) to 6 s (1,445 k-points) on 4 vCPUs (AMD EPYC), summing to 23 s.", "revPBE relaxation, 2 runs (6 atoms): 7 s (676 k-points, 6 steps) and 7 s (1,445 k-points, 4 steps) on 4 vCPUs (AMD EPYC).", "revPBE single point with band energies (6 atoms, 784 k-points, bands at 248 k-points): 5 s on 4 vCPUs (AMD EPYC).", "Together these used 2.8 vCPU-minutes."]}}